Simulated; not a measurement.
{"formula": "NaLaRhH5", "space_group": "P4/nmm", "property": "refractive index and optical absorption", "method": {"name": "r²SCAN by independent particles, moved to HSE06's gap, without excitons, local fields, phonons or spin–orbit coupling", "program": "dft", "known_error": "In our tests on 54 crystals with direct gaps over 1.2 eV, it missed the refractive index measured below the gap by 3% on average, while Abbe numbers were about a quarter too high, and absorption near the edge was often only half the measured."}, "notes": ["r²SCAN misplaces the f levels of La, so the transitions from or to them are unreliable.", "The onsets share the error of HSE06's gap. In our tests on 13 compounds of Ru, Rh or Os without moments, to which it gave under 2.3 eV, HSE06's gap was always wider than the measured one, by 0.35 eV on average."], "caution": "Some of these results are doubtful; see the notes after them.", "structure": {"origin_choice": 2, "cell": {"a": 5.197, "c": 7.561}, "sites": [["Na", "2a", 0.75, 0.25, 0], ["La", "2b", 0.75, 0.25, 0.5], ["Rh", "2c", 0.25, 0.25, 0.2648], ["H", "2c", 0.25, 0.25, 0.0427], ["H", "8j", 0.0231, 0.0231, 0.2615]], "relaxed_in": "r²SCAN", "starting_structure": "a calculated one, made by putting other elements into a structure from the Materials Project or the Crystallography Open Database and relaxing it with the learned potential PET-OMat"}, "values": {"refractive_index_at_long_wavelengths": 3.13, "electronic_permittivity": 9.82, "refractive_index_at_589_nm": 2.27, "refractive_index_at_589_nm_by_polarisation": {"across c": 2.17, "along c": 2.51}, "birefringence_at_long_wavelengths": 0.133, "birefringence_at_589_nm": 0.337, "abbe_number": null, "onset_of_direct_absorption_at_1_per_μm_eV": 0.84, "onset_above_band_gap_eV": 0.15, "onset_of_direct_absorption_at_10_per_μm_eV": 1.04, "direct_absorption_at_589_nm_per_μm": 15, "efficiency_of_an_ideal_solar_cell_0.5_μm_thick_by_direct_absorption_percent": 19.9}, "ground_state": {"method": "r²SCAN", "program": "dft", "energy_above_hull_meV_per_atom": 56, "magnetic_order": "none"}, "notes_on_the_results": {"notes": ["Every transition is moved up by 0.39 eV, which makes the least direct gap 0.84 eV, as in HSE06. The band gap in HSE06 is 0.69 eV, and without phonons nothing is absorbed between the two.", "The transition across r²SCAN's least direct gap, at A, is weak: its Kane energy 2|p|²/m is 0.40 eV, as a mean over polarisations (0.00 across c and 1.2 along c). Several states lie at each end, and the Kane energy is summed over those at one end. The first transition at that point whose mean Kane energy is 1 eV or more lies 2.68 eV higher.", "The polarisations' onsets lie close together: their spread, from where one reaches 1 per μm to where all do, is 0.05 eV.", "Up to 8 eV, the mean ε₂, smoothed by 0.1 eV, has 6 peaks, of which the lowest in energy and the most prominent are 12 at 1.2 eV, 4.5 at 3.0 eV, 4.8 at 4.8 eV and 7.3 at 5.4 eV.", "Light of 589 nm lies above the direct gap, so the index there is the real part of a complex one, which we haven't tested and which can change fast with the wavelength. The mean index rises by 0.1784 from 656 to 486 nm, for an Abbe number of 7.1, which doesn't count, since the crystal absorbs at or near those wavelengths.", "Sunlight (AM1.5G) offers 60.9 mA/cm² above the band gap of 0.69 eV, of which a film 500 nm thick on a mirror, with no reflection at its front, absorbs 52.3 by direct transitions. With only the radiative loss of a perfect absorber with that gap, a film's efficiency would be 19.9%.", "The remaining notes are on the crystal's structure and ground state.", "In r²SCAN, a gap as narrow as this crystal's is often half the real one, or less."]}, "run_times": {"this_property": ["HSE06 single point with band energies (16 atoms, 72 k-points, bands at 2 k-points): 18 s on 16 vCPUs (Intel Xeon).", "HSE06 single point (16 atoms, 72 k-points): 16 s on 16 vCPUs (Intel Xeon).", "r²SCAN single point with independent-particle optics (16 atoms, 150 k-points, 75-point k-mesh for the optics, 122 bands, k·p interpolation between the k-points): 40 s on 4 vCPUs (Intel Xeon).", "r²SCAN single point with independent-particle optics (16 atoms, 150 k-points, 1 k-point for the optics, 53 empty bands): 25 s on 4 vCPUs (Intel Xeon).", "Together these used 13 vCPU-minutes."]}}